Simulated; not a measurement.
{"formula": "CuCl", "space_group": "F-43m", "property": "the optical frequencies, with the atoms that move in each", "method": {"name": "lattice dynamics at Γ, starting from the crystal as relaxed in RPBE", "program": "our DFT code", "run_in": "RPBE", "as_run": ["Our DFT code calculated the vibrations at Γ by perturbation theory in RPBE, for the relaxed crystal."], "in_general": "The harmonic frequencies at the zone centre of the primitive cell are calculated in the ground state's own method and magnetic order, for a metal or an insulator. They leave out the longitudinal shift, anharmonicity and the rest of the zone, so they can't show that a crystal is stable. Against 15 or more crystals' measurements, r²SCAN's and HSE06's highest frequency was typically 2 or 3% off, more if soft. Our DFT code gives the force constants, or VASP the forces on displaced atoms, from which our own scripts take them. The scripts impose the crystal's symmetry and the acoustic sum rule, and find the modes."}, "notes": ["Our DFT code calculated the vibrations at Γ by perturbation theory in RPBE, for the relaxed crystal."], "values": {"lowest_optical_vibration_at_Γ_in_cm⁻¹": 98, "highest_vibration_at_Γ_without_the_longitudinal_shift_in_cm⁻¹": 98}, "structure": {"cell": {"a": 5.542}, "sites": [["Cu", "4a", 0, 0, 0], ["Cl", "4c", 0.25, 0.25, 0.25]], "relaxed_in": "RPBE", "starting_structure": "a measured one from the Crystallography Open Database"}, "notes_on_the_results": {"notes": ["Optical vibrations at Γ in cm⁻¹: 98 (×3). Its kinetic energy is 64% Cl and 36% Cu. In a polar crystal these are the transverse frequencies.", "Each element's frequency in cm⁻¹, if one of its atoms moved in every primitive cell, all in step, with the other atoms held, as a root mean square over sites and directions: Cu 59 and Cl 78. That leaves out the forces between an atom and its own copies, the nearest 3.9 Å away, so an atom that moved alone could be far faster. The root mean square of all the frequencies at Γ, with the three acoustic ones as zero, is 69 cm⁻¹."]}, "run_times": {"this_calculation": ["Our DFT code, RPBE DFPT Γ-point phonons with their ground state (2 atoms, 1,024 k-points): 13 s on 4 vCPUs (Intel Xeon)."]}}